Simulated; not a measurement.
{"formula": "Sr3CuGa3", "space_group": "C2/m", "property": "electric field gradients and quadrupole couplings", "method": {"name": "r²SCAN", "program": "dft", "known_error": "In our tests on 74 crystals, 83 quadrupole couplings of various elements lay typically 10% from the measured ones, and within 25% four times in five, though small ones can be far off."}, "notes": ["The gradients are for atoms at rest. Vzz is the tensor's principal value of largest size. A coupling is the size of eQVzz/h, for the isotope's tabulated quadrupole moment Q (Stone, IAEA, INDC(NDS)-0833, 2021). A site's number counts its element's sites in the structure's order."], "values": {"sites": {"Sr1": {"Vzz_1e21_V_per_m2": 3.55, "asymmetry": 0.2, "isotope": "87Sr", "quadrupole_coupling_size_MHz": 26.2, "highest_NQR_line_MHz": 4.35}, "Sr2": {"Vzz_1e21_V_per_m2": 2.34, "asymmetry": 0.27, "isotope": "87Sr", "quadrupole_coupling_size_MHz": 17.3, "highest_NQR_line_MHz": 2.86}, "Sr3": {"Vzz_1e21_V_per_m2": -2.48, "asymmetry": 0.24, "isotope": "87Sr", "quadrupole_coupling_size_MHz": 18.3, "highest_NQR_line_MHz": 3.03}, "Cu": {"Vzz_1e21_V_per_m2": 3.0, "asymmetry": 0.32, "Vzz_axis": "at 55° to its shortest bond (to Ga)", "isotope": "63Cu", "quadrupole_coupling_size_MHz": 16.0, "highest_NQR_line_MHz": 8.12}, "Ga1": {"Vzz_1e21_V_per_m2": 5.15, "asymmetry": 0.01, "isotope": "69Ga", "quadrupole_coupling_size_MHz": 21.3, "highest_NQR_line_MHz": 10.7}, "Ga2": {"Vzz_1e21_V_per_m2": 4.9, "asymmetry": 0.71, "isotope": "69Ga", "quadrupole_coupling_size_MHz": 20.3, "highest_NQR_line_MHz": 10.9}, "Ga3": {"Vzz_1e21_V_per_m2": 5.82, "asymmetry": 0.14, "isotope": "69Ga", "quadrupole_coupling_size_MHz": 24.1, "highest_NQR_line_MHz": 12.1}}}, "structure": {"cell": {"a": 11.871, "b": 4.348, "c": 15.577, "beta": 108.72}, "sites": [["Sr", "4i", 0.0113, 0, 0.3878], ["Sr", "4i", 0.1112, 0, 0.9225], ["Sr", "4i", 0.2406, 0, 0.2333], ["Cu", "4i", 0.2843, 0, 0.6148], ["Ga", "4i", 0.3035, 0, 0.4589], ["Ga", "4i", 0.4013, 0, 0.9216], ["Ga", "4i", 0.4609, 0, 0.7634]], "relaxed_in": "r²SCAN", "starting_structure": "a calculated one from the Alexandria database"}, "ground_state": {"method": "r²SCAN", "program": "dft", "energy_above_hull_meV_per_atom": 60, "magnetic_order": "none"}, "notes_on_the_results": {"notes": ["By Löwdin's projections, Cu's d orbitals hold 9.71 electrons, and dxy + dx²−y² − (dxz + dyz)/2 − dz² is −0.03, with z along the axis of Vzz. These counts move charge from anions to cations, so they compare only between sites with like neighbours, and to about 0.03 electron. A positive imbalance makes Vzz more positive, but uneven p orbitals, which aren't counted, often outweigh it.", "At Sr1, Sr2, Sr3, Ga1, Ga2 and Ga3, a coarser mesh of k-points may change the gradient by up to a quarter, or by 0.04 × 10²¹ V/m² where it is small."]}, "run_times": {"this_property": ["r²SCAN single point with electric field gradients, 2 runs (14 atoms): 27 s (288 k-points) and 34 s (540 k-points) on 16 vCPUs (AMD EPYC).", "r²SCAN single point (14 atoms, 288 k-points): 39 s on 16 vCPUs (AMD EPYC).", "Together these used 27 vCPU-minutes."]}}